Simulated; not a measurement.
{"step": "SiH2Cl2* → SiHCl2* + H*", "face": "C54-TiSi₂(131)", "about": "Part of a network of reactions for the thermal atomic layer deposition of TiSi2 on itself. The slab was cut from the crystal at rev-vdW-DF2's lattice (a = 4.805, b = 8.267, c = 8.541 Å), and is 7.5 Å thick, with its lowest 50% of atoms held and Si and Ti outermost. In rev-vdW-DF2 its surface energy is 10% above that of the lowest face that was tried, (111), at chemical potentials midway between those of the film's equilibria with its two neighbouring solids. In rev-vdW-DF2's tests of this slab with Cl, CO and an adatom, a finer k-mesh than the energies' moved an energy of adsorption by up to 0.01 eV (0.8%), a wider cell (where the site was the same) by 0.008 eV (0.5%), and more held layers by 0.01 eV (0.7%), where the percentages are of those energies' mean size. By rev-vdW-DF2's static energies this ending would take up more Si even at the film's Si-poor limit, so a lone fragment here binds to a face that would probably be partly covered. The film is taken to be this form of the crystal, though it may grow in another, or be amorphous.", "method": "Plane-wave PAW DFT in our DFT code. rev-vdW-DF2 made the structures and vibrations, from starts that learned potentials proposed, and r²SCAN+rVV10, optB88-vdW and RPBE are single points on those structures. optB88-vdW is close kin to rev-vdW-DF2, so their agreement shows little, and RPBE has no dispersion, so it binds large fragments too weakly. A star marks what is adsorbed. Each fragment is alone in its cell on a clean face, where a film that grows is crowded and rough. Energies are electronic, with no zero-point energy unless they say so. The slab is Ti24Si48, with its lowest 36 atoms held, in a cell of 1.11 nm² by 25 Å, with a dipole correction. Its k-mesh is 2×2 shifted for structures and 3×3 shifted for energies, which are extrapolated from a Gaussian smearing of 0.2 eV. Each energy had a search for lower electronic states. rev-vdW-DF2's also tested for a magnet, and the other methods have spin only where it found one. Wavenumbers are with the slab held still, so by the reduced mass the stretch of a bond to one of its atoms is too low, by up to about half where that atom is much the lighter. Reactants and products are each at their lowest found, and apart, from runs that aren't among those timed here. For a metal complex that any cycle doses, a whole silane, H2, O2, O3 and N2O, that is only among the forms in which it lands from the gas. Free molecules and solids were relaxed in rev-vdW-DF2 too, in cells and meshes of their own, and each method has one cutoff for them and the slab. Atoms count as bonded within 1.22 times the sum of their covalent radii plus 0.1 Å, and hollows of different stacking aren't told apart.", "search": "The learned potential PET-MAD began 18 scans and 40 guesses with the bonds half made, and refined the lowest, which it also tried at 24 other places. Another learned potential climbed from 32 copies of the lowest tops. DFT tried 3 of the lowest paths, and a lower one may exist. Moves between sites and conformers are taken to be faster than the step. One calculator jumped between all these structures, which is the likely cause of any warning on its trajectory's energy.", "known_errors": ["Against 15 barriers of small molecules on Ru, Rh, Ir and NiAl, derived from measurements (three are those of functionals that match molecular beams, one of them RPBE), the mean absolute error was 0.41 eV (46% of the mean size) in rev-vdW-DF2, 0.50 (55%) in r²SCAN+rVV10, 0.35 (39%) in optB88-vdW and 0.16 (18%) in RPBE. On average rev-vdW-DF2 put the 7 from the gas 0.56 eV (77%) too low, the 5 splittings on the surface 0.29 eV (31%) too low and the 3 recombinations 0.28 eV (22%) too high. In rev-vdW-DF2, 29 differences between them of over 0.2 eV (0.87 on average) were 58% off, and 86% had the right sign. So rev-vdW-DF2 missed our pass mark (0.2 eV and 25%, with differences under 50% off and 85% right in sign). RPBE met it. Trends between faces are barely tested. No measured case had a halogen, a precursor or a large ligand, or was on Mo or a silicide.", "A random 162 steps were searched again on PET-MAD alone, about three times as hard and from another seed. In rev-vdW-DF2 its top was over 0.1 eV lower (about 14% of a typical barrier) in 24, and that much higher in 11. Only 10 of the lower ones were converged saddles that lead to the products, and those were at most 0.5 eV lower.", "As a test of the program alone, VASP made r²SCAN+rVV10 single points on the same structures for 1099 steps of smaller fragments without spin. Its barriers differed from our DFT code's by a mean 0.004 eV (0.6% of their mean size), and by at most 0.03."], "outcome": "The top is a saddle that was converged on DFT's forces, with a negative curvature along its mode. DFT relaxations from its two sides gave the structures before and after it. Those could stop at 0.05 eV/Å, so either may be a shelf and no true minimum.", "top_above_the_reactants_eV": {"rev-vdW-DF2": 0.0, "r²SCAN+rVV10": 0.0, "optB88-vdW": 0.0, "RPBE": 0.0, "range": "0.00 eV, of values near zero (0.00 eV without RPBE)"}, "top_above_the_free_molecule_eV": {"rev-vdW-DF2": -1.65, "r²SCAN+rVV10": -1.67, "optB88-vdW": -1.58, "RPBE": -0.66, "range": "1.01 eV, 73% of their mean size (0.09 eV without RPBE)", "signs": "agree"}, "reaction_energy_eV": {"rev-vdW-DF2": -0.55, "r²SCAN+rVV10": -0.48, "optB88-vdW": -0.56, "RPBE": -0.4, "range": "0.16 eV, 32% of their mean size (0.08 eV without RPBE)", "signs": "agree"}, "rates": {"about": "By transition-state theory, at kT/h over the highest in free energy of the top and the two sides, with no tunnelling, diffusion or count of equivalent paths. Where two fragments meet, a constant is per site, and is to be multiplied by both coverages. The adsorbate's atoms vibrate harmonically on a rigid slab, with imaginary modes and those under 50 cm⁻¹ raised to that, which understates the entropy of what is loosely bound.", "°C": [200, 300, 400], "forward": {"rev-vdW-DF2_zero_point_change_to_the_top_eV": -0.02, "rev-vdW-DF2_prefactor_over_the_top_at_300_°C_per_s": "1.7e+12", "log10_rate_constant_per_s": {"rev-vdW-DF2": [12.5, 12.4, 12.4], "r²SCAN+rVV10": [12.5, 12.5, 12.5], "optB88-vdW": [12.4, 12.4, 12.4], "RPBE": [12.5, 12.5, 12.5], "range": [0.1, 0.1, 0.1], "range_without_RPBE": [0.1, 0.1, 0.1]}}, "backward": {"rev-vdW-DF2_zero_point_change_to_the_top_eV": -0.01, "rev-vdW-DF2_prefactor_over_the_top_at_300_°C_per_s": "4.4e+12", "log10_rate_constant_per_s": {"rev-vdW-DF2": [6.8, 7.9, 8.6], "r²SCAN+rVV10": [7.6, 8.5, 9.1], "optB88-vdW": [6.7, 7.8, 8.5], "RPBE": [8.4, 9.2, 9.7], "range": [1.7, 1.4, 1.2], "range_without_RPBE": [0.9, 0.7, 0.6]}}, "from_the_gas": {"about": "Of an ideal gas that is trapped at every collision, and then either leaves or takes this step, on 15 sites a nm².", "collisions_per_site_and_s_at_10_Pa": [8000.0, 7300.0, 6700.0], "log10_chance_per_collision": {"rev-vdW-DF2": [0.0, 0.0, 0.0], "r²SCAN+rVV10": [0.0, 0.0, 0.0], "optB88-vdW": [0.0, 0.0, 0.0], "RPBE": [0.0, 0.0, -0.1], "range": [0.0, 0.0, 0.1], "range_without_RPBE": [0.0, 0.0, 0.0]}}}, "in_rev-vdW-DF2": {"apart": {"SiH2Cl2*": "Si to 2 Ti; H to 1 Ti; Cl to 1 Ti", "SiHCl2*": "Cl to 1 Ti (×2); Si to 2 Si and 2 Ti", "H*": "H to 2 Ti"}, "along_the_path": {"before": {"eV_against_the_top_on_the_structures_mesh": 0.0, "parting_Si2–H3_Å": 1.73, "bonded": "Si to 2 Ti; H to 1 Ti; Cl to 1 Ti"}, "top": {"eV_against_the_top_on_the_structures_mesh": 0.0, "parting_Si2–H3_Å": 1.81, "bonded": "Si to 2 Ti; H to 1 Ti; Cl to 1 Ti"}, "after": {"eV_against_the_top_on_the_structures_mesh": -0.07, "parting_Si2–H3_Å": 2.47, "bonded": "Si to 1 Si and 2 Ti; H to 1 Si and 1 Ti; Cl to 1 Ti"}}, "at_the_top": {"bonds_to_the_slab_Å": {"Si2–Ti(s)": [2.5, 3.0], "H3–Ti(s)": [1.84], "Cl5–Ti(s)": [2.34]}, "own_bonds_Å": {"Cl1–Si2": 2.1, "Si2–H3": 1.81, "Si2–H4": 1.5, "Si2–Cl5": 2.46}, "bader_charge_e": -0.89, "bader_charges_e": {"Cl1": -0.74, "Si2": 1.57, "H3": -0.45, "H4": -0.63, "Cl5": -0.63}, "work_function_eV": {"clean": 4.38, "with_it": 4.9}, "d_band_centre_of_the_bonded_atoms_when_clean_eV": 1.09, "largest_move_of_a_slab_atom_Å": 0.25, "wavenumbers_cm-1": "15i 45 65 125 151 181 248 297 468 477 562 706 767 1365 2094", "structure_Å": "Cl1 0.00 0.00 3.23; Si2 -1.58 0.10 1.85; H3 -1.04 -1.42 1.03; H4 -2.76 -0.35 2.67; Cl5 -2.12 2.43 2.40; Ti(s) -1.25 -0.51 -0.56; Ti(s) -2.13 2.44 0.06"}}, "doubts": ["Some of these results are doubtful; see the notes after them."], "notes_on_the_results": {"doubts": ["On PET-MAD the molecule broke as it landed in 22 of 112 tries, so it probably also has a faster way to split than this one."]}, "run_times": ["a search for a fragment's poses with the learned potential PET-MAD (77 atoms): 678 s on 16 vCPUs (AMD EPYC).", "a search for a step's saddles with the learned potential PET-MAD (77 atoms): 1,040 s on 16 vCPUs (AMD EPYC).", "rev-vdW-DF2 search for a saddle and its ends in our DFT code, with the learned potential PET-MAD choosing the steps, 2 runs (77 atoms): 226 to 830 s each on 16 vCPUs (AMD EPYC).", "rev-vdW-DF2 relaxation of a slab in our DFT code (72 atoms): 31 s on 16 vCPUs (AMD EPYC).", "rev-vdW-DF2 single point on a slab in our DFT code, with a search for lower electronic states, 3 runs (72 to 77 atoms): 14 to 344 s each on 16 vCPUs (AMD EPYC, Intel Xeon).", "r²SCAN+rVV10 single point on a slab in our DFT code, with a search for lower electronic states, 2 runs (72 to 77 atoms): 99 to 104 s each on 16 vCPUs (AMD EPYC).", "optB88-vdW single point on a slab in our DFT code, with a search for lower electronic states, 2 runs (72 to 77 atoms): 31 to 45 s each on 16 vCPUs (AMD EPYC, Intel Xeon).", "RPBE single point on a slab in our DFT code, with a search for lower electronic states, 2 runs (72 to 77 atoms): 20 to 40 s each on 16 vCPUs (AMD EPYC, Intel Xeon).", "searches for saddles and their ends with a learned potential, and not DFT (77 atoms): 22 s on one shared H100.", "rev-vdW-DF2 force constants of an adsorbate by finite differences in our DFT code (77 atoms): 337 s on 16 vCPUs (Intel Xeon)."]}